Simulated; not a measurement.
{"formula": "K2SnS3", "space_group": "P-1", "property": "band gap", "method": {"name": "HSE06, without phonons or spin–orbit coupling, but for the values that name the coupling", "program": "dft", "known_error": "In our tests on 150 semiconductors to which it gave 1 to 4 eV, HSE06 missed the measured gap by 0.3 eV on average, and was up to about 1 eV too narrow in ionic ones."}, "notes": ["The change that spin–orbit coupling makes to the gap is from HSE06 made self-consistent with it."], "values": {"band_gap_eV": 3.38, "gap_type": "direct", "valence_top_at": "Γ", "conduction_bottom_at": "Γ", "least_direct_gap_eV": 3.38, "band_gap_with_spin_orbit_eV": 3.38, "least_direct_gap_with_spin_orbit_eV": 3.38}, "structure": {"cell": {"a": 6.647, "b": 7.378, "c": 8.154, "alpha": 75.6, "beta": 73.99, "gamma": 67.44}, "sites": [["K", "2i", 0.0909, 0.2087, 0.1239], ["K", "2i", 0.3611, 0.5329, 0.3073], ["Sn", "2i", 0.3501, 0.0658, 0.6941], ["S", "2i", 0.1471, 0.3993, 0.7179], ["S", "2i", 0.2751, 0.9433, 0.4671], ["S", "2i", 0.3667, 0.8156, 0.9368]], "relaxed_in": "r²SCAN+rVV10", "starting_structure": "a calculated one from the Materials Project"}, "ground_state": {"method": "r²SCAN+rVV10", "program": "dft", "energy_above_hull_meV_per_atom": 0, "band_gap_eV": 2.74, "band_gap_with_spin_orbit_eV": 2.74, "magnetic_order": "none"}, "run_times": {"this_property": ["HSE06 single point with band energies, 2 runs (12 atoms): 5 s (12 k-points, bands at 1 k-point) and 21 s (36 k-points, bands at 8 k-points) on 16 vCPUs.", "HSE06+SOC single point with band energies (12 atoms, 12 k-points, bands at 1 k-point): 27 s on 16 vCPUs (AMD EPYC).", "Together these used 14 vCPU-minutes."]}}